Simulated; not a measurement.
{"formula": "BaLaMg2In2", "space_group": "P-3m1", "property": "relaxed structure and formation energy", "method": {"name": "r²SCAN", "program": "dft", "known_error": "On alloys and other crystals with few anions or none in our tests, it missed measured formation enthalpies by 0.05 eV per atom and volumes by 1.5% on average. Its competing phases and elements may have used any of our builds. Put on one zero, their energies agreed within 0.13 meV per atom in nine of ten, but about one magnetic run in fifty ended in another state."}, "notes": ["A learned potential took the relaxation's first steps, and DFT finished it. No distortion of lower symmetry was looked for, except any that an order of spins or orbitals brings, so the crystal may be unstable against one.", "The hull is built from a list of measured and predicted phases of these elements, in the same method. Most of those were relaxed by a learned potential and then loosely by DFT, which in a few left the potential's cell as it was.", "The states at the Fermi level are averaged over about 0.1 eV.", "Our list of phases has no other structure of this formula, so none was compared."], "values": {"formation_energy_eV_per_atom": -0.485, "energy_above_hull_meV_per_atom": 6, "cohesive_energy_eV_per_atom": 2.85, "band_gap_eV": 0.0, "states_at_fermi_level_per_eV_per_atom": 0.4, "unenhanced_sommerfeld_coefficient_mJ_per_K2_per_mol_of_atoms": 0.94, "density_g_per_cm3": 4.76, "volume_Å3_per_atom": 32.21, "magnetic_order": "none", "dimensions_of_bonding": 3, "is_polar": false, "nearest_neighbours_Å": {"Mg–In": 2.97, "La–Mg": 3.37, "Ba–In": 3.88}, "neighbours": {"Ba": "6 In at 3.88 Å, 6 Mg at 3.96 Å and 2 La at 4.23 Å", "La": "6 Mg at 3.37 Å, 6 In at 3.43 Å and 2 Ba at 4.23 Å", "Mg": "4 In (3 at 2.97 and 1 at 3.33 Å), 3 La at 3.37 Å and 3 Ba at 3.96 Å", "In": "4 Mg (3 at 2.97 and 1 at 3.33 Å), 3 La at 3.43 Å and 3 Ba at 3.88 Å"}, "lowest_mixture_of_other_formulas": [{"formula": "BaMgIn", "space_group": "P4/nmm", "share_of_atoms": 0.5, "formation_energy_eV_per_atom": -0.439, "structure_is_from": "Alexandria"}, {"formula": "LaMgIn", "space_group": "P-62m", "share_of_atoms": 0.5, "formation_energy_eV_per_atom": -0.542, "structure_is_by_analogy": true}], "energy_above_that_mixture_meV_per_atom": 6}, "structure": {"cell": {"a": 5.135, "c": 8.465}, "sites": [["Ba", "1a", 0, 0, 0], ["La", "1b", 0, 0, 0.5], ["Mg", "2d", "1/3", "2/3", 0.3102], ["In", "2d", "1/3", "2/3", 0.7036]], "relaxed_in": "r²SCAN", "before_relaxation": {"source": "a calculated one from the Alexandria database", "space_group": "P-3m1", "cell": {"a": 5.153, "c": 8.406}, "sites": [["Ba", "1a", 0, 0, 0], ["La", "1b", 0, 0, 0.5], ["Mg", "2d", "1/3", "2/3", 0.3056], ["In", "2d", "1/3", "2/3", 0.7034]]}}, "notes_on_the_results": {"notes": ["The formation energy is relative to bcc Ba, double hcp La, hcp Mg and tetragonal In.", "No moments survive from a start with parallel spins."]}, "run_times": {"relaxation_and_ground_state": ["The learned potential PET-MAD, first guess at the structure, which DFT may not use (6 atoms): 12 s on 4 vCPUs (AMD EPYC).", "r²SCAN single point, 4 runs (6 atoms): from 7 s (240 k-points, light settings) to 14 s (576 k-points) on 4 vCPUs (AMD EPYC), summing to 43 s.", "r²SCAN relaxation (6 atoms, 243 k-points, 4 steps): 16 s on 4 vCPUs (AMD EPYC).", "r²SCAN single point with band energies (6 atoms, 288 k-points, bands at 173 k-points): 9 s on 16 vCPUs (AMD EPYC).", "Together these used 7.1 vCPU-minutes."]}}